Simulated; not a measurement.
{"formula": "Si2BAs", "space_group": "I-42d", "property": "barrier to an atom's migration", "of": {"atom": "As", "mechanism": "interstitial", "path": "the easiest"}, "method": {"name": "HSE06 in a supercell, on paths from nudged elastic bands in the learned potential PET-MAD", "program": "The DFT code, with UPET 0.3.1 and ASE 3.30 for the paths", "known_error": "In our tests on 21 barriers of charged defects in insulators, nearly all of them vacancies, HSE06 missed the measured one by 0.16 eV on average and was too low in 17, where r²SCAN missed by 0.13 eV; none of those defects was neutral."}, "notes": ["The barrier is the least energy, above the lowest form of one isolated interstitial, at which the hops that were found join into an endless path. The energy to make the interstitial, its binding to other defects, and zero-point motion are left out.", "The supercell has 64 atoms and repeats every 10.2 Å, with the crystal's lattice held. The supercell is neutral, but its interstitial may pass charge to the crystal's bands, and a real one may be charged. The lattice is r²SCAN's, and HSE06's own could give another barrier.", "The potential's own figures, the hops' lengths and the size corrections come from structures that the learned potential PET-MAD relaxed and DFT didn't. The potential was trained on r²SCAN.", "Each energy has its own size correction, for the strain between the defect and its periodic copies, which the potential finds in a cell of 320 atoms.", "HSE06 samples the supercell's whole zone with a mesh of 9 k-points.", "The limiting hop is that of DFT's path, and needn't be the one that sets the potential's own barrier.", "For such a defect a potential can be much farther from DFT than for a simple ion in a salt.", "The search follows a limited number of forms and hops, and can miss a lower path.", "Fixed settings of the search for hops, unless a run says otherwise: BFGS relaxes the defect's forms to 0.015 eV/Å or for 150 steps, whichever comes first. Each hop is first relaxed halfway along, in up to 5 of the roomiest ways past the atoms in between. Only hops that may bear on a barrier, and a few more, get a band, by one of those ways. Another way gets one only if its middle lies below that band's top, so a lower way can be missed. A band starts with 5 to 9 images between its ends, and has springs of 1 eV/Å² and the improved tangent. FIRE moves it to 0.3 eV/Å or for 25 steps, and then, with its top image climbing and looser limits for the others, to 0.04 eV/Å or for 80 steps. A band that passes a resting place is split there. A top image that hasn't settled is then moved on its own, by BFGS. A hop is given up if its ends relax to other places, if over 0.12 eV/Å is left on its top image, or if an atom jumps over 2.2 Å between images. In a larger cell BFGS relaxes each form and saddle to 0.01 eV/Å or for 110 steps, with a saddle kept from moving along its unstable mode, or along its band if none is found. It counts as lost there if its fastest atom's distance to one of its 4 nearest neighbours changes by over 0.3 Å. Any band still running 120 minutes into the search is stopped, and so is any relaxation at 180 minutes.", "Fixed settings of the denser bands in PET-MAD: up to 12 hops that still have no saddle, and may decide the easiest path or the barrier that was asked for, get such bands from two starts, and keep the lower. Those have 7 to 35 images between their ends, whatever number the run has set, and springs of 5 eV/Å². FIRE moves them whole for up to 250 steps, and only then do their top images climb, by BFGS. They are given up 220 minutes into the search, and in this potential the search's other two limits on time are 180 minutes longer than usual.", "Fixed settings of DFT's correction of a hop: it takes up to 10 quasi-Newton steps, which start from the potential's force constants and move no atom over 0.2 Å. They end once the next is predicted to change the energy by under 0.02 eV, or 0.06 after the last that is allowed, and that change is added. A saddle whose first forces reach 0.15 eV/Å (rms) is also tested by a step off it, if any step is left. HSE06 takes its own such steps after the semilocal functional's, from that one's geometry and force constants wherever it has settled the cell."], "caution": "Some of these results are doubtful; see the notes after them.", "values": {"barrier_eV": 0.74, "path_crosses_the_crystal": "along ⟨111⟩, or along a like direction in a separate row", "hops_calculated_in_DFT": [{"between": "form C and form D", "atoms_move_by_Å": [1.16, 1.02], "saddle_above_the_lowest_form_eV": 0.56}, {"between": "form C and form D", "atoms_move_by_Å": [1.81, 1.18], "saddle_above_the_lowest_form_eV": 0.74}, {"between": "form D and form D", "atoms_move_in_step": false, "atoms_move_by_Å": [1.22, 1.22], "saddle_above_the_lowest_form_eV": 0.76}, {"between": "form A and form D", "atoms_move_by_Å": [1.73, 1.18], "saddle_above_the_lowest_form_eV": 0.82}, {"between": "form A and form C", "length_Å": 2.15, "saddle_above_the_lowest_form_eV": 0.88}, {"between": "form C and form D", "atoms_move_in_step": false, "atoms_move_by_Å": [1.57, 1.18], "saddle_above_the_lowest_form_eV": 1.03}], "neighbours_of_the_atom_that_moves_farthest": {"at_the_limiting_saddle": "2 Si at 2.23 to 2.46 Å and 1 As at 2.28 Å", "nearest_other_atom_there": "B at 2.54 Å", "nearest_Si_there_had_they_not_moved": "1.89 to 2.36 Å"}, "size_correction_in_the_barrier_eV": -0.01, "by_the_learned_potential_alone": {"barrier_eV": 0.69, "energies_along_the_limiting_hop_without_size_correction_eV": [0.43, 0.51, 0.63, 0.54, 0.44, 0.58, 0.6, 0.66, 0.53], "limiting_hop_bows_by_Å": 0.4}}, "structure": {"cell": {"a": 5.085, "c": 10.043}, "sites": [["Si", "8d", 0.188, 0.25, 0.125], ["B", "4a", 0, 0, 0], ["As", "4b", 0, 0, 0.5]], "relaxed_in": "r²SCAN", "starting_structure": "a calculated one from the Alexandria database"}, "ground_state": {"method": "r²SCAN", "program": "dft", "energy_above_hull_meV_per_atom": 20, "magnetic_order": "none"}, "notes_on_the_results": {"notes": ["As the potential relaxes it, without DFT, the interstitial can rest in several forms. Form A is at (0.12, 0.11, 0.22), with 2 B at 2.14 to 2.42 Å, 2 Si at 2.29 to 2.54 Å and 1 As at 2.34 Å (1 atom of Si has moved 1.2 Å). Form B, which is 0.26 eV higher, is at (0.20, 0.43, 0.34), with 1 B at 1.94 Å and 2 Si at 2.19 to 2.53 Å. Form C, which is 0.38 eV higher, is at (0.07, 0.13, 0.67), with 1 Si at 2.21 Å and 2 As at 2.34 Å. Form D, which is 0.43 eV higher, is a pair of As atoms 2.23 Å apart, in place of one on a site of As.", "In the potential, and before any correction for the cell's size, the limiting hop has a resting place on the way, 0.22 eV below the saddle.", "For comparison, r²SCAN by the DFT code puts the limiting saddle 0.83 eV above the same form of the interstitial, with the same correction for the cell's size, where HSE06 has 0.74.", "With the interstitial at rest the supercell has a filled level that doesn't lie clearly below the crystal's conduction band, so the interstitial itself may be charged. A band's carriers are described poorly by so few k-points, which can shift the barrier.", "The supercell's net moment is 0.8 μB with the interstitial at rest, and 1.0 at the saddle. Each was started from one pattern of spins, and other states of the spins or orbitals, which weren't searched, could shift the barrier.", "On the interstitial and the saddle as r²SCAN had relaxed them, HSE06 found forces of 0.06 and 0.04 eV/Å (rms), for which the change from relaxing, under 0.02 eV, was only estimated.", "Of 28 candidate hops, the potential has a finished band for 18. The search dropped 4 of the 28 beforehand, for lying over about 5 eV halfway or for sliding to another resting place. With no correction for the cell's size, it has the limiting hop's top at 0.66 eV. The lowest hops that this calculation left to the potential are one from form B to form B, of 2.15 Å in the ab plane, with its top at 0.64 eV; one from form C to form D, in which 2 atoms move together, by 1.88 and 1.18 Å, at 0.78 eV; one from form A to form D, in which 2 atoms move together, by 1.47 and 1.18 Å, at 0.80 eV. Those with no finished band include one from form B to form D, in which 2 atoms move, by 1.67 and 1.18 Å, whose roughly relaxed middle lies at 1.05 eV.", "In the supercell the potential has 0.73 eV for the saddle that limits its own easiest path, and on the same structures, with no atom moved, a second potential, PET-OMat, has 0.52 eV.", "The remaining notes are on the crystal's structure and ground state.", "In r²SCAN, a gap as narrow as this crystal's is often half the real one, or less."]}, "run_times": {"this_property": ["HSE06 single point (8 atoms, 75 k-points): 9 s on 16 vCPUs (AMD EPYC).", "HSE06 single point, 9 runs (65 atoms, 9 k-points, spin-polarised): 2.1 to 3.4 min each on 32 vCPUs (AMD EPYC), summing to 22 min.", "r²SCAN single point (8 atoms, 75 k-points): 6 s on 4 vCPUs (AMD EPYC).", "r²SCAN single point, 31 runs (65 atoms, 9 k-points, spin-polarised): 25 to 42 s each on 16 vCPUs (AMD EPYC), summing to 17 min.", "The learned potential PET-MAD, relaxations and nudged elastic bands for an interstitial's hops, then single points of the smaller cell in PET-OMat (65 atoms, at least 18 paths, minima and saddles relaxed again with 321 atoms): 4.1 h on 16 vCPUs (AMD EPYC).", "The learned potential PET-MAD, finite-difference Hessian to precondition DFT's steps, 7 runs (65 atoms): 37 to 77 s each on 4 vCPUs, summing to 6.3 min.", "Together these used 83 vCPU-hours."]}}